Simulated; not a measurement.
{"material": "amorphous W₇₉N₂₁", "nominal_atomic_percent": {"N": 21.0, "W": 79.0}, "how_its_cells_were_made": "The learned potential PET-MAD-S 1.6 cooled 6 melts of about 100 atoms (starting temperature 4500 K) at 99 K/ps, with its pressure corrected to DFT's, to 45% of their starting temperature, and then to 300 K in a few ps. VASP, in r²SCAN at one k-point, without spin, then relaxed each glass's atoms and volume at 0 K. Springs keep nitrogen atoms from pairing while a cell is hot, so a real melt might lose that nitrogen as gas. So fast a quench leaves more disorder than a real glass has, and the composition may really crystallise or unmix.", "cell": "Number 2 of 6. One cell's values scatter about the glass's.", "atoms_in_the_cell": {"N": 20, "W": 77}, "structure": {"method": "A learned potential's quench, relaxed in r²SCAN by VASP.", "cubic_cell_side_angstrom": 11.16, "positions_angstrom": {"N": [[9.91, 9.05, 8.44], [7.61, 5.24, 8.63], [10.19, 2.81, 10.11], [6.07, 5.99, 6.33], [2.89, 1.41, 10.2], [1.57, 10.0, 9.6], [7.37, 8.92, 1.99], [4.99, 7.22, 1.36], [8.07, 6.48, 1.01], [6.14, 9.53, 10.29], [2.45, 3.19, 8.4], [9.89, 9.62, 10.89], [4.22, 1.95, 2.76], [5.08, 10.93, 7.47], [6.58, 10.4, 4.23], [0.46, 1.34, 0.48], [8.22, 6.28, 3.45], [9.73, 0.9, 8.37], [7.24, 9.12, 7.67], [2.39, 10.65, 6.97]], "W": [[6.49, 4.1, 7.22], [8.79, 10.47, 7.54], [7.87, 6.02, 5.37], [5.56, 9.07, 2.81], [4.35, 6.37, 7.54], [2.23, 1.53, 7.15], [10.17, 0.02, 1.04], [11.03, 4.84, 9.89], [7.01, 2.93, 4.77], [2.46, 5.96, 5.22], [10.25, 2.94, 1.0], [3.39, 11.05, 8.83], [2.97, 3.71, 3.14], [9.64, 7.65, 3.82], [1.84, 6.6, 11.14], [8.65, 10.21, 3.06], [5.91, 0.71, 2.89], [8.75, 1.02, 10.09], [7.02, 7.11, 7.83], [10.61, 7.51, 9.49], [7.55, 4.51, 0.82], [1.64, 4.26, 0.9], [1.28, 6.58, 7.77], [7.26, 10.58, 0.74], [4.5, 5.09, 0.61], [0.22, 4.39, 3.19], [3.3, 8.57, 1.31], [5.69, 3.53, 2.49], [5.39, 1.62, 6.9], [2.85, 4.99, 9.38], [8.75, 4.28, 3.22], [10.18, 10.18, 5.2], [5.05, 7.56, 10.29], [7.99, 0.6, 5.18], [0.75, 8.16, 5.31], [6.39, 6.26, 2.64], [2.95, 8.63, 3.94], [0.58, 9.81, 2.75], [1.14, 2.54, 10.03], [5.17, 4.82, 4.85], [10.14, 1.59, 3.81], [10.87, 5.68, 5.35], [6.3, 0.3, 9.24], [9.47, 3.45, 5.8], [1.18, 1.65, 2.44], [2.74, 8.3, 9.36], [1.25, 2.9, 5.05], [8.18, 9.13, 9.8], [8.08, 1.82, 1.98], [0.69, 3.94, 7.43], [7.44, 8.95, 5.54], [5.18, 9.01, 7.92], [10.74, 1.28, 6.73], [6.21, 2.15, 0.03], [8.42, 3.65, 9.69], [9.74, 7.82, 6.74], [8.02, 1.93, 7.51], [2.94, 8.69, 6.62], [0.87, 7.11, 2.62], [1.67, 11.09, 4.99], [2.07, 11.05, 0.27], [5.77, 4.93, 9.64], [0.62, 8.95, 0.2], [9.08, 8.3, 1.15], [3.61, 6.18, 2.8], [4.71, 10.66, 0.35], [4.44, 2.51, 9.26], [3.97, 1.96, 4.82], [3.34, 11.09, 2.74], [0.61, 9.79, 7.62], [10.2, 5.83, 1.11], [3.54, 3.97, 6.79], [9.47, 5.34, 7.73], [8.29, 6.48, 10.16], [5.14, 7.53, 5.11], [3.57, 2.21, 0.8], [4.82, 10.41, 5.29]]}}, "density": {"method": "The volume that VASP's r²SCAN gave after the learned potential's quench.", "known_error": "Against 31 measured amorphous metals it was 3% high on average, and its root-mean-square error in a change was 9%.", "g_per_cm3": 17.2}, "resistivity": {"method": "Calculated by the Kubo–Greenwood formula, in r²SCAN without spin, by our plane-wave PAW DFT code, at 500 eV on a shifted 3×3×3 mesh. The formula's delta function is broadened to a half-width of 0.1 eV at 1/e of its height. The conductivity is averaged over the axes. The structure is VASP's relaxed one, with no thermal motion, so the temperature enters only by the Fermi function. Spin–orbit coupling, localisation beyond the cell, and a real sample's impurities, voids and surfaces are left out.", "known_error": "It narrowly missed our bar on 93 measured amorphous metals with under 40% of Mn, Fe and Co. It was about 10% low on average, and the root-mean-square error of the logarithm was 26% (32% among films), against 53% for one constant. By a split made afterwards, the 71 that are based on transition metals give 21% against 28%, with 83% of clearly different pairs in the right order, where our bar is 85%. All ten that measure over 300 µΩ cm came out at 0.4 to 0.7 of that. Only one of the 93 held nitrogen, and none was a boride or phosphide of an early transition metal.", "cautions": ["Some of these results are doubtful; see the notes after them."], "at_300_k_microohm_cm": 178.0, "at_other_broadenings_microohm_cm": {"0.05 eV": 193.0, "0.2 eV": 163.0, "0.4 eV": 157.0}, "notes_on_the_results": {"cautions": ["In this cell, Bragg reflections are stronger than in most of our glasses, and such partial order can lower the resistivity.", "In this cell, the program found no broadening at which the conductivity is level at 300 K.", "Among the checked alloys that were calculated at 100 to 200 µΩ cm, one constant did as well as this method (22%), so a small difference from another such alloy may not be real."]}}, "density_of_states": {"method": "Our sums over the same levels, in r²SCAN without spin, by our plane-wave PAW DFT code, each broadened by exp(−x²/s²) with s = 0.15 eV, and counting both spins.", "known_error": "It wasn't checked against measurements. A measured Sommerfeld coefficient is larger than the bare one, by the electrons' coupling to vibrations and spins.", "at_the_fermi_level_per_ev_and_atom": 0.53}, "run_times": ["r²SCAN ground state and Kubo–Greenwood sums in our DFT code (97 atoms): 175 s on 16 vCPUs (AMD EPYC)."]}